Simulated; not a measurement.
{"formula": "Na2BiInCl6", "space_group": "R3", "property": "Bader charges", "method": {"name": "r²SCAN+rVV10, with Bader's analysis of the density", "program": "our DFT code", "known_error": "In our tests on over 100 crystals, our DFT code's and VASP's mean charges of an element differed by 0.01 e in the median, and by about 0.3 e at most, in perchlorates, where our DFT code's match a calculation with all the electrons."}, "notes": ["A Bader charge is not an oxidation state: in a salt it's usually smaller, and in an alloy it also counts how the atoms share the space.", "Our own script averages the atoms' charges, and gives any maximum of the density on a bond between two like atoms of a non-metal or metalloid to those atoms.", "The values leave out spin–orbit coupling.", "The remaining notes are on the crystal's structure and ground state.", "Without spin–orbit coupling, the gap in r²SCAN+rVV10 of a compound of Pb, Bi or Po can be far wider than the real one, as it is in PbTe and Bi₂Te₃.", "With spin–orbit coupling a gap in r²SCAN+rVV10 is usually too narrow, so it needn't be nearer the real one than the gap without."], "values": {"mean_charges_e": {"Na": 0.88, "Bi": 1.75, "In": 0.82, "Cl": -0.72}, "mean_basin_volumes_Å3": {"Na": 9.2, "Bi": 21.1, "In": 31.4, "Cl": 34.5}}, "structure": {"cell": {"a": 7.153, "c": 19.02}, "sites": [["Na", "3a", 0, 0, 0], ["Na", "3a", 0, 0, 0.4824], ["Bi", "3a", 0, 0, 0.6805], ["In", "3a", 0, 0, 0.2023], ["Cl", "9b", 0.0144, 0.3459, 0.7509], ["Cl", "9b", 0.0212, 0.6025, 0.2548]], "relaxed_in": "r²SCAN+rVV10", "starting_structure": "a calculated one from the Alexandria database"}, "ground_state": {"method": "r²SCAN+rVV10", "program": "our DFT code", "energy_above_hull_meV_per_atom": 75, "magnetic_order": "none"}, "run_times": {"this_property": ["Our DFT code, r²SCAN+rVV10 single point with Bader charges (10 atoms, 162 k-points): 45 s on 4 vCPUs (Intel Xeon)."]}}